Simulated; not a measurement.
{"formula": "Rh5In3", "space_group": "Cmmm", "property": "electric field gradients and quadrupole couplings", "method": {"name": "r²SCAN", "program": "dft", "known_error": "In our tests on 74 crystals, 83 quadrupole couplings of various elements lay typically 10% from the measured ones, and within 25% four times in five, though small ones can be far off."}, "notes": ["The gradients are for atoms at rest. Vzz is the tensor's principal value of largest size. A coupling is the size of eQVzz/h, for the isotope's tabulated quadrupole moment Q (Stone, IAEA, INDC(NDS)-0833, 2021). A site's number counts its element's sites in the structure's order.", "Spin–orbit coupling is left out, which can move the gradients at and beside In. In our tests it moved some heavy elements' by next to nothing, and Bi's in Bi₂Se₃ by over half."], "caution": "Some of these results are doubtful; see the notes after them.", "structure": {"cell": {"a": 6.904, "b": 8.57, "c": 4.283}, "sites": [["Rh", "2a", 0, 0, 0], ["Rh", "4e", 0.25, 0.25, 0], ["Rh", "4h", 0.2677, 0, 0.5], ["In", "2b", 0.5, 0, 0], ["In", "4j", 0, 0.2282, 0.5]], "relaxed_in": "r²SCAN", "starting_structure": "a calculated one from the Alexandria database"}, "values": {"sites": {"Rh1": {"Vzz_1e21_V_per_m2": -0.71, "asymmetry": 0.96}, "Rh2": {"Vzz_1e21_V_per_m2": 2.83, "asymmetry": 0.05}, "Rh3": {"Vzz_1e21_V_per_m2": -2.62, "asymmetry": 0.52}, "In1": {"Vzz_1e21_V_per_m2": 5.98, "asymmetry": 0.29, "Vzz_axis": "along b", "isotope": "115In", "quadrupole_coupling_size_MHz": 112, "highest_NQR_line_MHz": 18.5}, "In2": {"Vzz_1e21_V_per_m2": -0.83, "asymmetry": 0.72, "Vzz_axis": "along c", "isotope": "115In", "quadrupole_coupling_size_MHz": 15.5, "highest_NQR_line_MHz": 2.47}}}, "ground_state": {"method": "r²SCAN", "program": "dft", "energy_above_hull_meV_per_atom": 70, "magnetic_order": "none"}, "notes_on_the_results": {"notes": ["By Löwdin's projections, In1's p orbital along the axis of Vzz holds 0.66 electrons, and the two across it 0.73 each on average; In2's p orbital along the axis of Vzz holds 0.72 electrons, and the two across it 0.70 each on average. These counts move charge from anions to cations, so they compare only between sites with like neighbours, and to about 0.03 electron. In our tests an imbalance of under 0.2 electron followed the gradient poorly.", "At Rh1, Rh2 and Rh3, a coarser mesh of k-points may change the gradient by up to a quarter, or by 0.04 × 10²¹ V/m² where it is small.", "Where the asymmetry is near 1, Vzz's sign and axis say little."]}, "run_times": {"this_property": ["r²SCAN single point with electric field gradients, 2 runs (8 atoms): 12 s (1,458 k-points) and 21 s (3,072 k-points) on 16 vCPUs (AMD EPYC).", "r²SCAN single point (8 atoms, 686 k-points): 27 s on 4 vCPUs (AMD EPYC).", "Together these used 11 vCPU-minutes."]}}